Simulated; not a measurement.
{"property": "core-level binding energies and their shifts (XPS)", "surface": "bare CoSi₂(111), ending in a Si–Co–Si trilayer", "species": "MoO2Cl2 (dichlorodioxomolybdenum), adsorbed whole. Its Mo is bonded to 3 Co and 2 Si of the surface; 2 of its O are each bonded to 1 Co and 1 Si of the surface; 1 of its Cl is bonded to 1 Si of the surface.", "structure_from": "r²SCAN+rVV10 in our DFT code relaxed it, after a search with a learned potential. It's the lowest structure found in which the adsorbate stays whole, and its reactions, which may lead lower, weren't searched for. In that functional it lies at -3.44 eV from the clean slab and the free adsorbate.", "series": ["Core levels after adsorption of compounds of Mo on bare CoSi₂(111), ending in a Si–Co–Si trilayer, changing the ligands", "Core levels after adsorption of MoO2Cl2 on bare silicides and aluminides, changing the compound"], "slab": "The slab was cut from the bulk crystal, with 3 Si–Co–Si trilayers. The lowest is held at the bulk's places. Here its cell has 54 Si, 27 Co, Mo, 2 O and 2 Cl in all, on 1.10 nm², which makes 0.91 of the added species per nm².", "definition": "A binding energy is the energy that takes one electron out of that atom's core shell, with the other electrons relaxed and the nuclei held, as in the main line of an X-ray photoelectron spectrum (XPS). It counts from the Fermi level. For a shift from a gas, the clean face's work function is added. A shift is this line less the other, so that a positive one is a higher binding energy. Its initial-state part is the change in the depth of the shell's Kohn–Sham level without a hole, and its final-state part is the rest, which is negative where the hole is better screened. Satellites, multiplets and vibrations are left out.", "method": "Plane-wave PAW DFT in VASP 6.6.1, in r²SCAN, RPBE and PBEsol, all on that one structure, with a cutoff of 450 eV, real-space projectors, Gaussian smearing of 0.15 eV, a shifted 3×3 mesh, and the Coulomb kernel cut off across the vacuum. The PAW files are Si_GW, Co, Mo_sv, O and Cl_GW. Each energy is the difference of two self-consistent total energies, with and without the hole (ΔSCF). The hole is spherical and has no spin, and the rest of the core is frozen. The runs have no spin. The electron goes to the Fermi level. Our own classical correction, for a charge and its mirror image with the calculated dipole, takes out the repulsion of the hole's periodic images. Charges are Bader's, from critic2, and count the hole's own. They're only a rough guide to a shift, since a hole makes its atom's basin swell, and the border between two atoms of one element moves easily. So a species' gain of Bader electrons overstates what the hole draws from the slab, most of all where its atom is bonded to the surface. A bond here is a distance within about 0.4 Å of the sum of two covalent radii.", "scale": "The calculation gives only differences, so each functional is made to match one measured line of each element, which no shift depends on: Mo 3d5/2 at 227.9 eV from the Fermi level in molybdenum (as given by the X-Ray Data Booklet); Cl 2p3/2 at 207.39 eV in HCl gas (as given by Beach, 1985); O 1s at 539.9 eV in H2O gas (as given by Ozaki et al., 2016); Co 2p3/2 at 778.06 eV from the Fermi level in CoTe₂ (as given by Shelke et al., 2025); Si 2p3/2 at 107.1 eV in SiH4 gas (our estimate from the 107.3 eV that Ozaki et al., 2016 give for Si 2p, which we take for the doublet's centre).", "known_errors": "Our lab check was on faces of metals, clean and with atoms or small molecules. r²SCAN missed 19 measured shifts of the substrate's own top atoms by 0.07 eV on average, or 20% of their mean size (RPBE by 0.06 eV and PBEsol by 0.06 eV), and by 0.1 at most, and had the right sign in 15 of the 15 of 0.2 eV or more. It missed 34 binding energies by 0.20 eV on average, or 0.05% (RPBE by 0.26 eV and PBEsol by 0.27 eV), and by 0.7 at most. In a change of those from one species or surface to another it missed by 0.29 eV, or 23% of the changes' mean size. That met our own marks. It had no case like this one, with such a species on this sort of substrate, so these values' errors may be larger. A transition metal's own line in a compound is less sure: r²SCAN missed 6 measured shifts of Ti, Cr, Fe and Co between gases by 0.45 eV on average, or 18% (HSE06 by 0.30 eV). The scale of Mo and Co is set in a metallic crystal, and carries over to other materials less well. On such scales r²SCAN's binding energies of gases were off from measurements by -0.1 to +0.1 eV for Sn, -1.2 to -0.3 eV for Ti, -1.1 to -0.3 eV for Cr, +0.3 to +0.4 eV for Fe and +0.2 to +0.9 eV for Co (at most 0.3%), and no other element was tested. A distance between such a line and another element's has that error too, and shifts between like compounds should be surer. On the molecules by which we chose the PAW files, r²SCAN's shifts differed on average from those of all-electron PySCF, whose whole core relaxes, by 0.17 eV for Mo (3%; 4 molecules; 0.04 eV in the final-state part alone), 0.09 eV for Cl (3%; 7 molecules; 0.03 eV in the final-state part alone), 0.03 eV for O (2%; 8 molecules; 0.05 eV in the final-state part alone), 0.04 eV for Co (5%; 2 molecules; 0.17 eV in the final-state part alone) and 0.18 eV for Si (7%; 6 molecules; 0.11 eV in the final-state part alone). In tests on Al, Cu or Ru, a line moved by 0.02 eV on average and 0.07 at most with the holes twice as far apart, at the same coverage (6 holes, in PBEsol); by 0.01 eV on average and 0.02 at most with a finer k-mesh (6 holes, in PBEsol); by 0.04 eV on average and 0.14 at most with a cutoff of 600 eV and exact projectors (6 holes, in r²SCAN). At the top of a tall species the holes' distance moved one by 0.11 eV. No thicker slab of a metal was tested. No shift of a surface species from a free molecule was checked against measurements, and such a one also has the error of the face's vacuum level. The lines are for this coverage, and include the field of the species in the other cells. In three PBEsol tests outside metals, a quarter of the coverage moved a line by 0.14 to 0.37 eV, or 14 to 27% of the species' change to the vacuum level. A line also depends on its structure: bonds 0.02 Å shorter moved one molecule's Hf 4f by 0.22 eV.", "doubts_on_the_structure": ["It counts as whole, but has 2 Mo–O and 1 Mo–Cl bonds stretched by over 18%, and so has gone part of the way to a reaction."], "not_calculated": "The lines of 1 further sort of atom in or beside the species.", "substrate": {"about": "Its own lines are of a hole in a supercell of 81 atoms of the bulk crystal, at the slab's calculated lattice. The scales' crystals have lattices of their own, so even a pure metal's line can differ a little from the one that sets its scale.", "binding_energy_eV": {"Co 2p3/2": {"r²SCAN": 778.54, "RPBE": 778.61, "PBEsol": 778.59}, "Si 2p3/2": {"r²SCAN": 99.39, "RPBE": 99.5, "PBEsol": 99.58}}, "clean_face's_work_function_eV": {"r²SCAN": 5.29, "RPBE": 5.06, "PBEsol": 5.2}, "work_function_with_the_species_in_r²SCAN_eV": 5.77}, "lines": [{"line": "Mo 3d5/2", "atom": "Mo1", "which_is": "Mo in MoO2Cl2, bonded to 2 O and 2 Cl, and to 3 Co and 2 Si of the surface", "atoms_like_it_with_itself": 1, "bond_lengths_ang": {"O": [2.04, 2.04], "Cl": [2.34, 2.78], "surface Co": [2.51, 2.63, 2.64], "surface Si": [2.53, 2.57]}, "height_over_the_clean_face's_outermost_heavy_atom_ang": 1.0, "binding_energy_eV": {"r²SCAN": 228.58, "RPBE": 228.48, "PBEsol": 228.47}, "shifts": [{"from": "free MoO2Cl2's Mo bonded to 2 O and 2 Cl", "eV": {"r²SCAN": -5.75, "RPBE": -5.61, "PBEsol": -5.47}, "initial-state_part_in_r²SCAN_eV": -1.63, "final-state_part_in_r²SCAN_eV": -4.12}], "in_r²SCAN": {"bader_charge_without_and_with_the_hole_e": [1.3, 0.8], "species'_gain_of_bader_electrons_with_the_hole": 1.36, "correction_for_the_hole's_images_already_included_eV": 0.0}}, {"line": "Cl 2p3/2", "atom": "Cl2", "which_is": "Cl in MoO2Cl2, bonded to Mo, and to Si of the surface", "atoms_like_it_with_itself": 1, "bond_lengths_ang": {"Mo": [2.78], "surface Si": [2.15]}, "height_over_the_clean_face's_outermost_heavy_atom_ang": 2.3, "binding_energy_eV": {"r²SCAN": 198.39, "RPBE": 198.43, "PBEsol": 198.47}, "shifts": [{"from": "free MoO2Cl2's Cl bonded to Mo", "eV": {"r²SCAN": -2.86, "RPBE": -2.94, "PBEsol": -2.9}, "initial-state_part_in_r²SCAN_eV": -0.32, "final-state_part_in_r²SCAN_eV": -2.54}], "in_r²SCAN": {"bader_charge_without_and_with_the_hole_e": [-0.69, -0.06], "species'_gain_of_bader_electrons_with_the_hole": 0.55, "correction_for_the_hole's_images_already_included_eV": -0.02}}, {"line": "O 1s", "atom": "O3", "which_is": "O in MoO2Cl2, bonded to Mo, and to Si and Co of the surface", "atoms_like_it_with_itself": 2, "bond_lengths_ang": {"Mo": [2.04], "surface Si": [1.67], "surface Co": [1.98]}, "height_over_the_clean_face's_outermost_heavy_atom_ang": 1.2, "binding_energy_eV": {"r²SCAN": 530.33, "RPBE": 530.37, "PBEsol": 530.58}, "shifts": [{"from": "free MoO2Cl2's O bonded to Mo", "eV": {"r²SCAN": -2.77, "RPBE": -2.82, "PBEsol": -2.68}, "initial-state_part_in_r²SCAN_eV": -0.16, "final-state_part_in_r²SCAN_eV": -2.61}], "in_r²SCAN": {"bader_charge_without_and_with_the_hole_e": [-1.31, -0.86], "species'_gain_of_bader_electrons_with_the_hole": 0.69, "correction_for_the_hole's_images_already_included_eV": 0.0}}, {"line": "Cl 2p3/2", "atom": "Cl4", "which_is": "Cl in MoO2Cl2, bonded to Mo", "atoms_like_it_with_itself": 1, "bond_lengths_ang": {"Mo": [2.34]}, "height_over_the_clean_face's_outermost_heavy_atom_ang": 3.1, "binding_energy_eV": {"r²SCAN": 197.19, "RPBE": 197.31, "PBEsol": 197.36}, "shifts": [{"from": "free MoO2Cl2's Cl bonded to Mo", "eV": {"r²SCAN": -4.07, "RPBE": -4.05, "PBEsol": -4.01}, "initial-state_part_in_r²SCAN_eV": -1.67, "final-state_part_in_r²SCAN_eV": -2.4}], "in_r²SCAN": {"bader_charge_without_and_with_the_hole_e": [-0.53, 0.04], "species'_gain_of_bader_electrons_with_the_hole": 0.74, "correction_for_the_hole's_images_already_included_eV": -0.08}}, {"line": "Co 2p3/2", "atom": "Co5", "which_is": "surface Co bonded to 6 Si, and to O and Mo of the species", "atoms_like_it_with_itself": 2, "bond_lengths_ang": {"Si": [2.32, 2.34, 2.35, 2.36, 2.36, 2.4], "species O": [1.98], "species Mo": [2.64]}, "height_over_the_clean_face's_outermost_heavy_atom_ang": -0.5, "binding_energy_eV": {"r²SCAN": 778.49, "RPBE": 778.53, "PBEsol": 778.53}, "shifts": [{"from": "the substrate's own line", "eV": {"r²SCAN": -0.06, "RPBE": -0.08, "PBEsol": -0.06}, "initial-state_part_in_r²SCAN_eV": 0.17, "final-state_part_in_r²SCAN_eV": -0.23}], "in_r²SCAN": {"bader_charge_without_and_with_the_hole_e": [-0.59, -0.4], "correction_for_the_hole's_images_already_included_eV": 0.0}}, {"line": "Si 2p3/2", "atom": "Si6", "which_is": "surface Si bonded to 3 Co and 2 Si, and to Cl and Mo of the species", "atoms_like_it_with_itself": 1, "bond_lengths_ang": {"Co": [2.19, 2.36, 2.36], "Si": [2.58, 2.59], "species Cl": [2.15], "species Mo": [2.57]}, "height_over_the_clean_face's_outermost_heavy_atom_ang": 0.1, "binding_energy_eV": {"r²SCAN": 99.71, "RPBE": 99.76, "PBEsol": 99.84}, "shifts": [{"from": "the substrate's own line", "eV": {"r²SCAN": 0.32, "RPBE": 0.26, "PBEsol": 0.27}, "initial-state_part_in_r²SCAN_eV": 0.29, "final-state_part_in_r²SCAN_eV": 0.03}], "in_r²SCAN": {"bader_charge_without_and_with_the_hole_e": [0.85, 0.0], "correction_for_the_hole's_images_already_included_eV": 0.0}}, {"line": "Si 2p3/2", "atom": "Si7", "which_is": "surface Si bonded to 4 Co and 3 Si, and to Mo of the species", "atoms_like_it_with_itself": 1, "bond_lengths_ang": {"Co": [2.19, 2.35, 2.35, 2.36], "Si": [2.56, 2.56, 2.6], "species Mo": [2.53]}, "height_over_the_clean_face's_outermost_heavy_atom_ang": -1.5, "binding_energy_eV": {"r²SCAN": 99.49, "RPBE": 99.56, "PBEsol": 99.63}, "shifts": [{"from": "the substrate's own line", "eV": {"r²SCAN": 0.1, "RPBE": 0.07, "PBEsol": 0.06}, "initial-state_part_in_r²SCAN_eV": 0.11, "final-state_part_in_r²SCAN_eV": -0.01}], "in_r²SCAN": {"bader_charge_without_and_with_the_hole_e": [0.42, -0.54], "correction_for_the_hole's_images_already_included_eV": 0.0}}, {"line": "Co 2p3/2", "atom": "Co8", "which_is": "surface Co bonded to 7 Si, and to Mo of the species", "atoms_like_it_with_itself": 1, "bond_lengths_ang": {"Si": "2.32 to 2.43", "species Mo": [2.51]}, "height_over_the_clean_face's_outermost_heavy_atom_ang": -0.5, "binding_energy_eV": {"r²SCAN": 778.45, "RPBE": 778.49, "PBEsol": 778.49}, "shifts": [{"from": "the substrate's own line", "eV": {"r²SCAN": -0.09, "RPBE": -0.12, "PBEsol": -0.1}, "initial-state_part_in_r²SCAN_eV": 0.16, "final-state_part_in_r²SCAN_eV": -0.25}], "in_r²SCAN": {"bader_charge_without_and_with_the_hole_e": [-0.69, -0.5], "correction_for_the_hole's_images_already_included_eV": 0.0}}], "agreement_of_the_functionals": {"shifts_whose_sign_they_agree_on": 5, "shifts_whose_sign_they_disagree_on": 0, "other_shifts_within_0.1_eV_of_zero_in_one_or_more": 3, "their_mean_span": "0.09 eV, or 4% of the shifts' mean size"}, "clean_face's_top_atoms'_binding_energies_in_r²SCAN_eV": ["Si bonded to 3 Co and 3 Si, 0.0 Å deep: 98.54", "Co bonded to 7 Si, 0.7 Å deep: 778.24", "Si bonded to 4 Co and 3 Si, 1.4 Å deep: 99.23", "Si bonded to 4 Co, 2.9 Å deep: 99.33"], "structure": {"about": "In Å, with z along the outward normal. The atoms with lines are numbered, and the rest of the species and the slab's nearest atoms follow.", "cell_ang": [[11.259, 0.0, 0.0], [-5.629, 9.75, 0.0], [0.0, 0.0, 21.0]], "atoms": ["Mo1 0.00 0.00 0.00", "Cl2 2.15 1.24 1.26", "O3 -0.91 1.82 0.21", "Cl4 -0.91 -0.52 2.09", "Co5 0.02 2.16 -1.51", "Si6 2.09 1.21 -0.89", "Si7 0.07 0.05 -2.53", "Co8 -1.76 -1.01 -1.48", "O 1.12 -1.70 0.21", "Si -0.02 -2.45 -0.76", "Si -2.13 1.21 -0.77", "Co 1.88 -1.06 -1.50", "Co 0.03 0.02 -4.72", "Co 3.79 2.19 -1.86", "Si 1.84 3.27 -2.43", "Si -3.73 -2.15 -1.01", "Si 0.03 4.45 -1.01", "Si -1.83 3.27 -2.48", "Si 0.03 2.20 -3.91", "Si -1.87 -3.19 -2.48", "Si -3.70 -0.03 -2.48", "Si -1.84 -1.06 -3.90", "Si 1.92 -1.06 -3.91", "Si 3.75 -0.04 -2.42", "Si 3.87 -2.19 -1.01", "Si 1.91 -3.22 -2.48", "Co 0.01 -4.34 -1.72", "Co -3.75 2.19 -1.72", "Si -5.61 1.11 -1.12", "Si -1.84 -5.41 -1.12"]}, "run_times": ["the ground state of a slab in VASP, in PBEsol and then RPBE and then r²SCAN (86 atoms): 1,478 s on 16 vCPUs (AMD EPYC).", "a core hole of a slab in VASP, in PBEsol and then RPBE and then r²SCAN, 8 runs (86 atoms): 1,001 to 1,993 s each on 16 vCPUs (AMD EPYC, Intel Xeon)."]}